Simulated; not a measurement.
{"material": "amorphous Ga₂₆Sb₂₀Te₅₄", "nominal_atomic_percent": {"Ga": 26.0, "Sb": 20.0, "Te": 54.0}, "how_its_cells_were_made": "A learned potential (a NEP) cooled 6 melts of about 100 atoms (starting temperature 1200 K) at 0.7 K/ps, under 0.3 GPa, and another, PET-MAD, annealed them. VASP, in r²SCAN+rVV10 without spin, then relaxed each glass's atoms and volume at 0 K. The melts were cooled under a load, which was chosen to bring six trial glasses near their measured densities. So fast a quench leaves more disorder than a real glass has, and the composition may really crystallise or unmix.", "cell": "Number 3 of 6. One cell's values scatter about the glass's.", "atoms_in_the_cell": {"Ga": 26, "Sb": 20, "Te": 54}, "structure": {"method": "A learned potential's quench, last relaxed in r²SCAN+rVV10 by our DFT code.", "cubic_cell_side_angstrom": 14.939, "positions_angstrom": {"Ga": [[14.93, 6.11, 10.16], [6.53, 12.2, 2.18], [1.31, 9.67, 10.69], [6.39, 4.5, 11.16], [3.74, 3.02, 0.93], [12.68, 13.27, 4.05], [6.45, 6.4, 3.88], [0.38, 11.11, 14.29], [12.91, 5.12, 3.05], [6.2, 6.13, 7.77], [6.4, 0.54, 14.74], [3.19, 5.2, 4.68], [10.96, 2.03, 4.12], [12.17, 9.82, 5.89], [2.45, 1.23, 6.54], [9.24, 7.86, 5.4], [9.4, 0.21, 1.37], [1.25, 2.97, 3.02], [6.22, 5.66, 14.88], [9.41, 13.21, 4.64], [6.53, 1.95, 8.25], [6.65, 8.88, 14.65], [13.27, 2.83, 10.95], [12.51, 9.17, 12.01], [3.08, 13.88, 1.04], [2.49, 7.49, 7.5]], "Sb": [[9.71, 4.8, 9.37], [0.83, 0.15, 13.09], [9.34, 12.06, 12.57], [13.59, 8.86, 1.91], [3.86, 13.3, 9.55], [2.97, 12.08, 5.62], [10.27, 10.31, 8.96], [5.23, 13.22, 7.03], [14.43, 14.09, 8.3], [4.27, 7.57, 11.18], [13.71, 12.82, 10.92], [9.51, 7.59, 1.74], [9.88, 1.0, 10.68], [14.83, 9.82, 5.79], [8.05, 14.79, 8.74], [6.81, 11.51, 11.22], [6.19, 14.36, 10.92], [14.91, 4.6, 14.53], [12.41, 4.16, 13.05], [1.02, 11.67, 7.76]], "Te": [[8.84, 3.61, 11.79], [3.19, 1.14, 2.65], [14.54, 11.49, 3.43], [8.12, 10.9, 0.41], [0.44, 13.62, 0.6], [1.39, 14.3, 5.05], [14.61, 6.94, 3.75], [11.59, 2.43, 8.87], [1.46, 7.38, 12.0], [9.87, 9.24, 11.57], [1.94, 0.5, 9.15], [10.19, 2.6, 1.66], [5.51, 4.09, 4.61], [9.14, 0.73, 5.48], [13.05, 0.74, 12.75], [9.0, 5.69, 3.78], [10.99, 7.84, 7.4], [3.99, 11.66, 2.02], [11.88, 6.37, 0.86], [4.23, 14.55, 13.71], [10.67, 13.01, 2.25], [14.86, 7.11, 7.75], [2.51, 5.11, 1.99], [6.36, 3.17, 0.77], [7.27, 6.81, 10.1], [6.6, 8.1, 5.95], [3.3, 9.61, 8.93], [10.92, 13.12, 10.17], [0.6, 3.61, 10.01], [7.83, 4.06, 7.2], [8.74, 0.04, 13.68], [8.31, 6.9, 13.91], [4.54, 5.24, 12.94], [4.5, 9.48, 13.34], [6.88, 14.82, 2.3], [11.88, 4.23, 5.24], [12.7, 10.79, 14.04], [11.42, 12.4, 6.33], [5.33, 7.47, 1.71], [7.35, 11.63, 4.62], [13.93, 2.87, 1.69], [7.55, 10.77, 8.54], [2.0, 2.74, 13.68], [10.57, 9.53, 3.78], [5.07, 0.98, 6.16], [13.76, 10.1, 9.78], [12.57, 6.51, 11.42], [1.29, 3.53, 5.65], [3.76, 5.42, 8.38], [4.96, 2.58, 10.2], [3.09, 7.78, 4.99], [1.19, 9.06, 0.72], [1.77, 11.75, 12.17], [13.27, 0.81, 4.42]]}}, "density": {"method": "The volume that VASP's r²SCAN+rVV10 gave after the learned potential's quench.", "known_error": "It was about 4% under the measured density in 32 chalcogenide glasses and films.", "g_per_cm3": 5.55}, "thermal_conductivity": {"method": "Calculated by the harmonic theory of Allen and Feldman, in r²SCAN+rVV10 without spin, by our plane-wave PAW DFT code. That relaxed the cell's atoms again at its volume, to 0.003 eV/Å, and found its force constants by perturbation theory, at 420 eV and Γ. They were interpolated to 4×4×4 wavevectors, with the long-ranged forces of the Born charges. A mode's diffusivity sums its couplings to the others by the heat flux, and we gave that sum's delta function a Gaussian's standard deviation of 0.32 meV, which is four spacings of the lower half of the modes. The modes have Bose–Einstein statistics, and the structure is frozen at every temperature. Anharmonicity, the long free paths of sound waves, any electrons' heat and a film's interfaces are left out.", "known_error": "It usually reads low, and it failed its check on changes. For about 35 chalcogenide glasses and films at room temperature, it gave a median of about 0.75 of the measured value, and 0.6 to 1.15 for eight in ten. Most bulk selenides read about 0.7, as did Ge₂Sb₂Te₅, the best-measured film, while one laboratory's films and two Te-rich glasses mostly read high. It followed the changes among bulk Ge–Ga–Se glasses, but among like tellurides it did worse than assuming none. Other temperatures are unchecked, and many such glasses soften or crystallise below 600 K.", "at_300_k_w_per_m_k": 0.158, "along_x_y_and_z_at_300_k_w_per_m_k": [0.159, 0.175, 0.14], "by_temperature_w_per_m_k": {"100 K": 0.147, "150 K": 0.153, "200 K": 0.156, "250 K": 0.157, "300 K": 0.158, "400 K": 0.158, "500 K": 0.159, "600 K": 0.159}}, "dielectric_response": {"method": "Perturbation theory in r²SCAN+rVV10 by our DFT code, on one shifted k-point, with the ions' part from the harmonic modes at Γ. One soft mode can dominate that part in a cell.", "known_error": "These weren't checked against measurements, and defect levels in a quenched cell's gap can inflate them. In 99 chalcogenide cells the electronic constant was a median 6% above that of a method in VASP, and the static one 9%. In this cell, the program warned that the k-points may be too few for this response.", "electronic_dielectric_constant": 14.3, "static_dielectric_constant": 27.0, "mean_born_charges_e": {"Ga": 2.51, "Sb": 1.92, "Te": -1.92}}, "run_times": ["r²SCAN+rVV10 relaxation, perturbation theory with a field and Allen–Feldman sums in our DFT code (100 atoms): 4,479 s on 16 vCPUs (AMD EPYC)."]}